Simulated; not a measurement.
{"formula": "Sr4LaFe4CrO15", "space_group": "Cm", "property": "Bader charges", "method": {"name": "r²SCAN+U (U = 2.5 eV on Fe and 1 eV on Cr), with Bader's analysis of the density", "program": "our DFT code", "known_error": "In our tests on over 100 crystals, our DFT code's and VASP's mean charges of an element differed by 0.01 e in the median, and by about 0.3 e at most, in perchlorates, where our DFT code's match a calculation with all the electrons."}, "notes": ["Sites are numbered by element in the order of the structure's list, and are given only where an element's atoms differ by 0.05 e or more.", "A Bader charge is not an oxidation state: in a salt it's usually smaller, and in an alloy it also counts how the atoms share the space.", "Our own script averages the atoms' charges, and gives any maximum of the density on a bond between two like atoms of a non-metal or metalloid to those atoms.", "The remaining notes are on the crystal's structure and ground state.", "In our tests on oxides, the gap in r²SCAN with a U missed measured ones by 0.5 eV on average, and was about as often too wide as too narrow.", "r²SCAN+U can choose the wrong magnetic order, or give one to a crystal that really has none."], "structure": {"cell": {"a": 16.585, "b": 5.449, "c": 6.728, "beta": 106.21}, "sites": [["Sr", "2a", 0, 0, 0], ["Sr", "2a", 0.1975, 0, 0.8058], ["Sr", "2a", 0.394, 0, 0.5891], ["Sr", "2a", 0.6001, 0, 0.4133], ["La", "2a", 0.7965, 0, 0.2042], ["Fe", "2a", -0.0029, 0, 0.5104], ["Fe", "2a", 0.1938, 0, 0.3029], ["Fe", "2a", 0.6001, 0, 0.8945], ["Fe", "2a", 0.7972, 0, 0.7045], ["Cr", "2a", 0.4066, 0, 0.094], ["O", "2a", 0.0943, 0, 0.3943], ["O", "2a", 0.2876, 0, 0.2069], ["O", "2a", 0.4938, 0, 0.016], ["O", "2a", 0.7022, 0, 0.8186], ["O", "2a", 0.8927, 0, 0.5993], ["O", "4b", 0.045, 0.2523, 0.7066], ["O", "4b", 0.1461, 0.25, 0.1122], ["O", "4b", 0.2432, 0.2477, 0.4983], ["O", "4b", 0.346, 0.2404, 0.9189], ["O", "4b", 0.4358, 0.2421, 0.2948]], "relaxed_in": "r²SCAN+U (U = 2.5 eV on Fe and 1 eV on Cr)", "starting_structure": "a calculated one from the Materials Project"}, "values": {"mean_charges_e": {"Sr": 1.63, "La": 2.19, "Fe": 1.93, "Cr": 2.14, "O": -1.24}, "charges_of_unlike_sites_e": {"Fe1": 1.91, "Fe2": 1.98, "Fe3": 1.9, "Fe4": 1.93, "O1": -1.24, "O2": -1.2, "O3": -1.08, "O4": -1.3, "O5": -1.31, "O6": -1.3, "O7": -1.22, "O8": -1.24, "O9": -1.23, "O10": -1.23}, "mean_basin_volumes_Å3": {"Sr": 15.4, "La": 17.2, "Fe": 6.9, "Cr": 6.4, "O": 12.0}}, "ground_state": {"method": "r²SCAN+U", "program": "our DFT code", "energy_above_hull_meV_per_atom": 44, "magnetic_order": "antiferromagnetic"}, "run_times": {"this_property": ["Our DFT code, r²SCAN+U single point with Bader charges (50 atoms, 81 k-points, spin-polarised): 2.1 min on 16 vCPUs (AMD EPYC)."]}}